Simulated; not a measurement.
{"formula": "Sr2BiCoO6", "space_group": "I4/m", "property": "relaxed structure and formation energy", "method": {"name": "r²SCAN+U (U = 2.3 eV on Co)", "program": "dft", "known_error": "On oxides and halides with a U in our tests, it missed measured formation enthalpies by 0.03 eV per atom and volumes by 1% on average. Its competing phases and elements may have used any of our builds. Put on one zero, their energies agreed within 0.13 meV per atom in nine of ten, but about one magnetic run in fifty ended in another state."}, "notes": ["A learned potential took the relaxation's first steps, and DFT finished it. No distortion of lower symmetry was looked for, except any that an order of spins or orbitals brings, so the crystal may be unstable against one.", "The values with spin–orbit coupling rest on a further run, with no atom moved and the spins started along c. All the others leave it out. In our tests on four compounds of Pb, formation energies lay 0.12 eV per atom below measured enthalpies on average without the coupling, and 0.03 below with it.", "The hull is built from a list of measured and predicted phases of these elements, in the same method. Most of those were relaxed by a learned potential and then loosely by DFT, which in a few left the potential's cell as it was.", "The energies of the metals with a U, and of O₂, F₂ and Cl₂, each have a shift that is fitted to measured formation enthalpies.", "A label such as O1 counts that element's sites, in the structure's order.", "The formation energy is relative to fcc Sr (ferromagnetic in r²SCAN, unlike the real metal; the moments lower that metal by about 8 meV per Sr atom), rhombohedral Bi, Co's fitted energy and O₂'s fitted energy.", "Its gap is called direct or indirect in the zone of the magnetic cell, which is twice as large as the crystal's primitive cell and folds its bands.", "In our tests on oxides, the gap in r²SCAN with a U missed measured ones by 0.5 eV on average, and was about as often too wide as too narrow.", "r²SCAN+U can choose the wrong magnetic order, or give one to a crystal that really has none."], "caution": "Some of these results are doubtful; see the notes after them.", "structure": {"cell": {"a": 5.724, "c": 8.042}, "sites": [["Sr", "4d", 0, 0.5, 0.25], ["Bi", "2a", 0, 0, 0], ["Co", "2b", 0, 0, 0.5], ["O", "4e", 0, 0, 0.2642], ["O", "8h", 0.2008, 0.3026, 0]], "relaxed_in": "r²SCAN+U (U = 2.3 eV on Co)", "before_relaxation": {"source": "a calculated one from the Alexandria database", "space_group": "I4/m", "cell": {"a": 5.799, "c": 8.17}, "sites": [["Sr", "4d", 0, 0.5, 0.25], ["Bi", "2a", 0, 0, 0], ["Co", "2b", 0, 0, 0.5], ["O", "4e", 0, 0, 0.2665], ["O", "8h", 0.1944, 0.3107, 0]]}}, "values": {"formation_energy_eV_per_atom": -2.007, "energy_above_hull_meV_per_atom": 36, "band_gap_eV": 1.03, "gap_is_direct": true, "least_direct_gap_eV": 1.03, "density_g_per_cm3": 6.8, "volume_Å3_per_atom": 13.18, "magnetic_order": "antiferromagnetic", "kind_of_order_is_decided_in_this_method": true, "net_moment_μB_per_formula_unit": 0.0, "formation_energy_with_spin_orbit_eV_per_atom": -1.961, "band_gap_with_spin_orbit_eV": 1.03, "dimensions_of_bonding": 3, "is_polar": false, "nearest_neighbours_Å": {"Co–O": 1.9, "Bi–O": 2.08, "Sr–O": 2.58}, "neighbours": {"Sr": "12 O (4 at 2.58, 4 at 2.86 and 4 at 3.16 Å) [distorted SrO₁₂ cuboctahedron]", "Bi": "6 O (4 at 2.08 and 2 at 2.12 Å) [BiO₆ octahedron]", "Co": "6 O (2 at 1.90 and 4 at 2.05 Å) [CoO₆ octahedron]", "O1": "1 Co at 1.90 Å, 1 Bi at 2.12 Å (Co–O–Bi 180°) and 4 Sr at 2.86 Å", "O2": "1 Co at 2.05 Å, 1 Bi at 2.08 Å (Co–O–Bi 157°) and 4 Sr (2 at 2.58 and 2 at 3.16 Å)"}, "shortest_distances_of_other_pairs_Å": {"Sr–Bi": 3.5, "Sr–Co": 3.5}, "lowest_mixture_of_other_formulas": [{"formula": "Sr4Bi2O9", "space_group": "P2_1/c", "share_of_atoms": 0.375, "formation_energy_eV_per_atom": -2.295, "structure_is_by_analogy": true}, {"formula": "SrCo2O4", "space_group": "Pmmn", "share_of_atoms": 0.35, "formation_energy_eV_per_atom": -1.83, "structure_is_by_analogy": true}, {"formula": "Sr2Bi2O7", "space_group": "Imma", "share_of_atoms": 0.275, "formation_energy_eV_per_atom": -1.969, "structure_is_by_analogy": true}], "energy_above_that_mixture_meV_per_atom": 36}, "notes_on_the_results": {"notes": ["Through its 12 O, Sr shares faces with 6 Sr, 4 Bi and 4 Co, and corners with 12 Sr. Through its 6 O, Bi shares faces with 8 Sr, and corners with 6 Co. Through its 6 O, Co shares faces with 8 Sr, and corners with 6 Bi.", "Another structure of this formula, one from the Materials Project in space group I4/mmm, lies 25 meV per atom above the crystal.", "Occupations of the d shells' natural orbitals, out of 1 for each spin, with U = 2.3 eV on Co: Co, majority 1.00 × 3, 0.98, 0.97 and minority 0.99, 0.40, 0.22, 0.16 × 2.", "The electrons with a U may settle in several states, and this is the lowest that a search found in this cell."]}, "run_times": {"relaxation_and_ground_state": ["The learned potential PET-OMat, first guess at the structure, which DFT may not use (10 atoms): 8 s on 4 vCPUs (Intel Xeon).", "r²SCAN+U single point, 12 runs: from 8 s (10 atoms, 108 k-points, light settings) to 26 s (10 atoms, 7×7×7 k-mesh, spin-polarised) on 4 vCPUs (AMD EPYC), summing to 2.7 min.", "r²SCAN+U single point, 4 runs (spin-polarised): from 11 s (20 atoms, 54 k-points, light settings) to 16 s (20 atoms, 64 k-points, light settings) on 16 vCPUs (AMD EPYC), summing to 53 s.", "r²SCAN+U search for the lowest filling of the orbitals, 2 runs (spin-polarised, light settings): 8 s (10 atoms, 16 k-points) and 9 s (20 atoms, 18 k-points) on 4 vCPUs (AMD EPYC).", "r²SCAN+U relaxation, 2 runs (spin-polarised): 13 s (20 atoms, 36 k-points, 6 steps) and 21 s (10 atoms, 5×5×5 k-mesh, 7 steps) on 16 vCPUs (AMD EPYC).", "r²SCAN+U relaxation (10 atoms, 5×5×5 k-mesh, 6 steps): 15 s on 4 vCPUs (AMD EPYC).", "r²SCAN+U single point with band energies, 2 runs (20 atoms, 150 k-points, spin-polarised): 12 s (bands at 3 k-points) and 24 s (bands at 55 k-points) on 16 vCPUs (AMD EPYC).", "r²SCAN+U single point with band energies (20 atoms, 36 k-points, bands at 9 k-points, spin-polarised): 19 s on 4 vCPUs (AMD EPYC).", "r²SCAN+U+SOC single point with band energies (20 atoms, 36 k-points, bands at 9 k-points): 76 s on 16 vCPUs (AMD EPYC).", "Together these used 68 vCPU-minutes."]}}